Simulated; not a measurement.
{"formula": "KCuSbCl6", "space_group": "P1", "property": "band gap", "method": {"name": "HSE06, without phonons or spin–orbit coupling, but for the values that name the coupling", "program": "dft", "known_error": "In our tests on 44 magnetic insulators of 3d metals, HSE06 missed the measured gap, mostly an edge of absorption, by 0.7 eV on average, and was usually too wide."}, "notes": ["Whether the gap is direct is judged in the zone of the magnetic cell, which is twice as large as the crystal's primitive cell and folds its bands.", "That is with the moments along c, and is only an estimate, since a magnet's band edges may be other states in the two methods.", "The remaining notes are on the crystal's structure and ground state.", "r²SCAN binds monovalent Cu in halides too weakly against divalent Cu and the metal, by 0.3 to 0.5 eV for each Cu atom in our tests against measurement. So it makes the real CuCl, CuBr and CuI unstable, and halides with less Cu too stable.", "r²SCAN+rVV10 can choose the wrong magnetic order, or give one to a crystal that really has none."], "caution": "The crystal's structure or ground state is in some doubt; see the notes after the results.", "structure": {"cell": {"a": 6.424, "b": 6.046, "c": 6.985, "alpha": 91.27, "beta": 117.99, "gamma": 91.71}, "sites": [["K", "1a", 0, 0, 0], ["Cu", "1a", 0.3142, 0.4168, 0.6621], ["Sb", "1a", 0.6424, 0.436, 0.3211], ["Cl", "1a", 0.2805, 0.6082, 0.9312], ["Cl", "1a", 0.3896, 0.1607, 0.4555], ["Cl", "1a", 0.6293, 0.6291, 0.7076], ["Cl", "1a", 0.5685, 0.1336, 0.0519], ["Cl", "1a", 0.9734, 0.1975, 0.5872], ["Cl", "1a", 0.9901, 0.621, 0.3002]], "relaxed_in": "r²SCAN+rVV10", "starting_structure": "a calculated one from the Alexandria database"}, "values": {"band_gap_eV": 2.4, "gap_type": "indirect, but nearly direct", "least_direct_gap_eV": 2.42, "band_gap_with_spin_orbit_eV": 2.39, "sizes_of_the_largest_moments_within_atomic_spheres_μB": {"Cu": 0.66}}, "ground_state": {"method": "r²SCAN+rVV10", "program": "dft", "energy_above_hull_meV_per_atom": 51, "band_gap_eV": 1.1, "band_gap_with_spin_orbit_eV": 1.09, "magnetic_order": "antiferromagnetic"}, "notes_on_the_results": {"notes": ["The gap with spin–orbit coupling is HSE06's, less the 0.01 eV that the coupling takes from the gap in r²SCAN+rVV10 on this structure.", "The remaining notes are on the crystal's structure and ground state.", "The crystal's relaxation moved far from the starting structure."]}, "run_times": {"this_property": ["HSE06 single point with band energies (18 atoms, 18 k-points, bands at 8 k-points, spin-polarised): 83 s on 16 vCPUs (Intel Xeon)."]}}